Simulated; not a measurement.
{"formula": "Ca3MgU2N6", "space_group": "C2/m", "property": "band gap", "method": {"name": "HSE06, without phonons or spin–orbit coupling", "program": "dft", "known_error": "We have no test on such magnets, and in our tests on four magnetic dioxides of actinides HSE06 missed the measured gap by 0.3 eV on average."}, "notes": ["Whether the gap is direct is judged in the zone of the magnetic cell, which is twice as large as the crystal's primitive cell and folds its bands.", "Spin–orbit coupling, which is left out, splits a partly filled f shell, and may change this gap markedly.", "The remaining notes are on the crystal's structure and ground state.", "A partly filled 5f shell has several states in r²SCAN, and a calculation can end in one that is up to 0.1 eV per atom above the lowest, with another gap and another ranking of the magnetic orders. In our tests against measurement, r²SCAN bound U₂N₃ too strongly, by 0.12 to 0.15 eV per atom, though it had UN's formation energy right.", "The ground state's moments on uranium are the spins alone, without the orbital moments that spin–orbit coupling brings. The real moments on uranium, and their order, may be quite different, or they may vanish.", "r²SCAN puts the filled 5f levels of uranium too high and the empty ones too low, so the real gap may be much wider than r²SCAN's.", "r²SCAN can choose the wrong magnetic order, or give one to a crystal that really has none."], "values": {"band_gap_eV": 2.23, "gap_type": "indirect", "least_direct_gap_eV": 2.3, "band_gap_with_spin_orbit_eV": null}, "structure": {"cell": {"a": 14.63, "b": 3.508, "c": 6.915, "beta": 104.96}, "sites": [["Ca", "2a", 0, 0, 0], ["Ca", "4i", 0.3392, 0, 0.6638], ["Mg", "2c", 0, 0, 0.5], ["U", "4i", 0.3392, 0, 0.182], ["N", "4i", 0.1619, 0, 0.6028], ["N", "4i", 0.1779, 0, 0.0631], ["N", "4i", 0.4876, 0, 0.2499]], "relaxed_in": "r²SCAN", "starting_structure": "a calculated one from the Alexandria database"}, "ground_state": {"method": "r²SCAN", "program": "dft", "energy_above_hull_meV_per_atom": 41, "band_gap_eV": 0.78, "band_gap_with_spin_orbit_eV": 0.66, "magnetic_order": "antiferromagnetic"}, "notes_on_the_results": {"notes": ["HSE06 with spin–orbit coupling isn't set up here for magnets. The change that the coupling makes in r²SCAN would leave a gap of 2.11 eV, but what it does to this partly filled shell there needn't hold in HSE06."]}, "run_times": {"this_property": ["HSE06 single point with band energies, 2 runs (24 atoms, 18 k-points, bands at 6 k-points, spin-polarised): 4.3 to 5.8 min each on 16 vCPUs (AMD EPYC).", "PBEsol+U single point, 2 runs (24 atoms, 8 k-points, spin-polarised): 35 to 52 s each on 4 vCPUs (Intel Xeon).", "PBEsol+U search for the lowest filling of the orbitals (24 atoms, 8 k-points, spin-polarised, light settings): 44 s on 4 vCPUs (Intel Xeon).", "Together these used 2.8 vCPU-hours."]}}